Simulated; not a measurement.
{"formula": "CaCd3Br8", "space_group": "R-3m", "property": "effective masses", "method": {"name": "r²SCAN+rVV10 without spin–orbit coupling or phonons, as the bare bands' conductivity masses, averaged over each edge's carriers at 300 K", "program": "The DFT code and BoltzTraP2 26.3.1", "known_error": "In our tests against HSE06 with spin–orbit coupling, r²SCAN's mean masses were 8% off for the electrons of 12 semiconductors and 13% off for the holes of nine, which were mostly too light."}, "notes": ["A carrier's mass is the harmonic mean over directions.", "The distance to the next band is the least at one k-point, among the states within 0.1 eV of the edge.", "Coordinates of k are in the reciprocal axes of the conventional cell.", "The remaining notes are on the crystal's structure and ground state.", "The gap of a halide in r²SCAN+rVV10 is typically 25 to 35% too narrow, by our tests."], "values": {"electron_mass_mₑ": 0.32, "electron_masses_by_direction_mₑ": {"in the ab plane": 0.31, "along c": 0.35}, "electron_density_of_states_mass_mₑ": 0.32, "effective_density_of_conduction_states_at_300_K_per_cm3": 4.5e+18, "conduction_bottom_at": "Γ", "distance_to_the_next_conduction_band_eV": 0.43, "hole_mass_mₑ": 2.6, "hole_masses_by_direction_mₑ": {"in the ab plane": 3.9, "along c": 1.5}, "hole_density_of_states_mass_mₑ": 15, "effective_density_of_valence_states_at_300_K_per_cm3": 1.4e+21, "valence_top_at": "near k = (0.37, 0.37, 0)", "distance_to_the_next_valence_band_eV": 0.0}, "structure": {"cell": {"a": 8.065, "c": 18.927}, "sites": [["Ca", "3a", 0, 0, 0], ["Cd", "9e", 0.5, 0, 0], ["Br", "6c", 0, 0, 0.2512], ["Br", "18h", 0.1617, 0.8383, 0.5832]], "relaxed_in": "r²SCAN+rVV10", "starting_structure": "a calculated one from the Alexandria database"}, "ground_state": {"method": "r²SCAN+rVV10", "program": "dft", "energy_above_hull_meV_per_atom": 9, "magnetic_order": "none"}, "notes_on_the_results": {"notes": ["The valence band comes within 0.02 eV of its top at Γ too."]}, "run_times": {"this_property": ["r²SCAN+rVV10 single point with band energies, 3 runs (12 atoms, 3×3×3 k-mesh): from 14 s (bands at 1 k-point) to 24 s (bands at 24 k-points) on 4 vCPUs (Intel Xeon), summing to 53 s.", "r²SCAN+rVV10 single point with band energies, 4 runs (12 atoms, 3×3×3 k-mesh): from 8 s (bands at 165 k-points) to 40 s (bands at 320 k-points) on 16 vCPUs, summing to 1.7 min.", "BoltzTraP2, band interpolation and Boltzmann transport (12 atoms, 12 bands, 444 irreducible k-points): 26 s on 4 vCPUs (AMD EPYC).", "Together these used 32 vCPU-minutes."]}}